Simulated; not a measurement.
{"formula": "ScNbO4", "space_group": "I4_1/a", "property": "band gap under pressure", "method": {"name": "r²SCAN, from cells of slightly less and more volume with the shape and atoms relaxed, at 0 K", "program": "dft", "known_error": "In our tests of r²SCAN on nine mostly stiff crystals without moments, the gap's dE/d ln V was on average 1.0 eV from the measured one and its dE/dP 7 meV per GPa, though a soft crystal's error per GPa can be many times that."}, "notes": ["The remaining notes are on the crystal's structure and ground state.", "In a wide-gap oxide of Ti, V, Nb, Ta, Mo or W, the gap in r²SCAN is typically 0 to 15% below the measured edge of absorption, by our tests."], "caution": "Some of these results are doubtful; see the notes after them.", "values": {"gap_slope_with_pressure_meV_per_GPa": 2.1, "gap_slope_with_log_volume_eV": -0.33, "least_direct_gap_slope_with_log_volume_eV": -1.34, "hydrostatic_bulk_modulus_GPa": 160}, "structure": {"origin_choice": 2, "cell": {"a": 4.997, "c": 10.503}, "sites": [["Sc", "4a", 0, 0.25, 0.125], ["Nb", "4b", 0, 0.25, 0.625], ["O", "16f", 0.2002, 0.0056, 0.2838]], "relaxed_in": "r²SCAN", "starting_structure": "a guess, made by putting other elements into another crystal's structure, and relaxing or resizing it with learned potentials"}, "ground_state": {"method": "r²SCAN", "program": "dft", "energy_above_hull_meV_per_atom": 30, "band_gap_eV": 3.84, "magnetic_order": "none"}, "notes_on_the_results": {"notes": ["With 2% less and more volume (steps of 0.02 in ln V), and the shape and atoms relaxed, the pressure changes by +3.35 and −3.04 GPa, which is a bulk modulus of 160 GPa. Each 1% of volume changes a by 0.25% and c by 0.50%.", "The r²SCAN gap changes by +7 meV when squeezed and by −7 meV when stretched, so dE/d ln V is −0.33 eV and dE/dP is 2.1 meV per GPa.", "The least direct gap changes by +26 meV when squeezed and by −28 meV when stretched, so its dE/d ln V is −1.34 eV and its dE/dP is 8.4 meV per GPa.", "In this method a strain lowers the structure's energy, so it is mechanically unstable, and these results are for it with its symmetry kept.", "A slope of under 1 eV in the volume is within the method's error, so even its sign is unsure.", "The remaining notes are on the crystal's structure and ground state.", "The crystal lies 30 meV per atom above another structure of this formula, one from the Materials Project in space group P2/c."]}, "run_times": {"this_property": ["r²SCAN relaxation in a fixed cell, 5 runs (12 atoms, 288 k-points): from 6 s (1 step) to 9 s (4 steps) on 16 vCPUs (AMD EPYC), summing to 38 s.", "r²SCAN single point with band energies, 3 runs (12 atoms, 75 k-points, bands at 27 k-points): 6 to 7 s each on 4 vCPUs (AMD EPYC), summing to 20 s.", "Together these used 11 vCPU-minutes."]}}